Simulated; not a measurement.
{"formula": "Mn3RuS6", "space_group": "R-3", "property": "band gap", "method": {"name": "HSE06, without phonons or spin–orbit coupling", "program": "dft", "known_error": "In our tests HSE06 and r²SCAN disagreed on which magnets are half-metals, as on Co₂MnSi and Co₂FeSi, and we have no test of one spin's gap against measurement."}, "notes": ["HSE06 exaggerates a metal's splitting of the spins, and can make a half-metal of one that really has no such gap, or no moments.", "The calculation keeps the crystal's symmetry, so it could miss a gap that needs orbitals or charges to order, or atoms to pair.", "The remaining notes are on the crystal's structure and ground state.", "Without a U, r²SCAN can turn an insulating sulfide or selenide with moments into a metal, as r²SCAN did GaV₄S₈ in our tests, though most such metals had no gap in HSE06 either.", "r²SCAN can give a metal moments that are too large, or that the real one lacks, and can choose the wrong order."], "caution": "The crystal's structure or ground state is in some doubt; see the notes after the results.", "structure": {"cell": {"a": 6.043, "c": 16.329}, "sites": [["Mn", "3a", 0, 0, 0], ["Mn", "6c", 0, 0, 0.3248], ["Ru", "3b", 0, 0, 0.5], ["S", "18f", 0.0084, 0.3457, 0.2507]], "relaxed_in": "r²SCAN", "starting_structure": "a calculated one from the Alexandria database"}, "values": {"band_gap_eV": 0.0, "gap_of_one_spin_eV": 2.0}, "ground_state": {"method": "r²SCAN", "program": "dft", "energy_above_hull_meV_per_atom": 126, "band_gap_eV": 0.0, "magnetic_order": "ferromagnetic"}, "notes_on_the_results": {"notes": ["It is a half-metal in HSE06: the minority spin has a gap of 2.00 eV, with the Fermi level about 0.8 eV above the gap's lower edge.", "In r²SCAN it is a half-metal too.", "The remaining notes are on the crystal's structure and ground state.", "The Mn ions lie on a symmetry axis and, by a rough count from the net moment, may have their d level partly filled, and no run started from a Jahn–Teller distortion that alternates from ion to ion. So r²SCAN could have missed a gap that needs such a distortion, or an order of the orbitals or charges."]}, "run_times": {"this_property": ["HSE06 single point with band energies, 2 runs (10 atoms, 98 k-points, bands at 10 k-points, spin-polarised): 70 to 97 s each on 16 vCPUs (AMD EPYC).", "PBEsol+U single point, 6 runs (10 atoms, 16 k-points, spin-polarised): 6 to 13 s each on 4 vCPUs, summing to 54 s.", "PBEsol+U search for the lowest filling of the orbitals (10 atoms, 16 k-points, spin-polarised, light settings): 67 s on 4 vCPUs (AMD EPYC).", "Together these used 53 vCPU-minutes."]}}